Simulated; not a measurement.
{"formula": "NbRhGe", "space_group": "F-43m", "property": "point defect", "of": {"defect": "Rh vacancy"}, "method": {"name": "r²SCAN supercell at one k-point, searched from several starting structures in PBEsol, corrected for its size, and set against HSE06's band edges", "program": "VASP 6.6.1, with our DFT code for the band edges and the permittivity, and pydefect 0.10.1 for the correction"}, "notes": ["This method has missed carriers that trap themselves on low-spin Co in its oxides, so it may miss one on Rh here, and a level near a band edge may in truth be deeper.", "The remaining notes are on the crystal's structure and ground state.", "In an intermetallic compound, boride, carbide or silicide of a transition metal, the gap in r²SCAN can be too wide as well as too narrow."], "caution": "Some of these results are doubtful; see the notes after them.", "values": {"host_band_gap_eV": 1.34, "stable_charges": [1, 0], "transition_levels": [{"charges": "+1/0", "above_valence_band_eV": 1.3, "below_conduction_band_eV": 0.04}], "formation_energy_with_fermi_level_at_valence_band_top_eV": {"+1": 1.2, "0": 2.51}, "formation_energy_with_fermi_level_in_mid_gap_eV": 1.87, "growth_for_these_energies": {"favours_the_defect": "most", "chemical_potentials_from_elements_at_0_K_eV": {"Rh": -1.07}, "in_equilibrium_with": ["solid Nb₅Ge₃ from Alexandria", "solid NbGe₂ from the Materials Project"]}, "opposite_growth": {"chemical_potentials_from_elements_at_0_K_eV": {"Rh": -0.48}, "in_equilibrium_with": ["solid RhGe from the Materials Project", "solid NbRh₃ from the Materials Project"], "adds_to_formation_energy_eV": 0.59}, "unpaired_electrons": {"+1": 0, "0": 1}}, "structure": {"cell": {"a": 5.94}, "sites": [["Nb", "4a", 0, 0, 0], ["Rh", "4c", 0.25, 0.25, 0.25], ["Ge", "4b", 0.5, 0.5, 0.5]], "relaxed_in": "r²SCAN", "starting_structure": "a guess, made by putting other elements into a known structure and scaling its cell"}, "ground_state": {"method": "r²SCAN", "program": "our DFT code", "energy_above_hull_meV_per_atom": 7, "magnetic_order": "none"}, "notes_on_the_results": {"notes": ["Charges from +3 to −3 were calculated, in a supercell of 48 atoms whose images lie 10.3 Å apart. There, at one mean-value k-point, away from Γ, VASP relaxed 15 defect structures with PBEsol, and then, with r²SCAN, the best at each charge that the defect held. A relaxation stops, often at its first step in the second functional, once it is predicted to gain under 4 meV more in the first or 8 meV in the second, and that gain is counted. One that runs out of steps may have up to 50 meV left. The size correction (after Kumagai and Oba) uses a static permittivity of 29.", "Aligned by the mean electrostatic potential, HSE06's valence-band top lies 0.30 eV below r²SCAN's, and its conduction-band bottom 0.17 eV above r²SCAN's, whose gap is 0.87 eV with the supercell's settings. Unless it is said below, a deep level stays put while those edges move, so its depth changes by that edge's shift.", "At a charge of 0 the electron has a wide orbital made of the band's own states, so that electron's energy is counted from the conduction-band bottom, and moves with it from r²SCAN to HSE06.", "At a charge of +1, its 4 nearest Nb (at first 2.57 Å away) move about 0.2 Å inwards, and its 4 nearest Ge (at first 2.57 Å away) move about 0.05 Å inwards. At a charge of 0, with one unpaired electron and 47% of the atoms' spin on four Nb, its 4 nearest Nb (at first 2.57 Å away) move about 0.25 Å inwards, and its 4 nearest Ge (at first 2.57 Å away) move about 0.05 Å inwards.", "With the Fermi level at the valence-band top, the formation energy is 3.87 eV at a charge of −1 and 5.26 eV at −2. By these runs those charges are never stable, and in a larger cell the defect may not keep them.", "The remaining notes are on the crystal's structure and ground state.", "The crystal lies 7 meV per atom above another structure of this formula, one from the Materials Project in space group Pnma."], "on_the_method": {"known_error": "This sort of defect wasn't checked systematically, but donors' levels deeper than 0.1 eV were 0.4 eV from measured ones on average, and anion vacancies' 0.6 eV; formation energies were 0.5 eV off for Schottky and Frenkel pairs, nearly all in halides, and a like calculation of neutral oxygen vacancies was 0.8 eV off."}}, "run_times": {"this_property": ["Our DFT code, r²SCAN single point (3 atoms, 6×6×6 k-mesh): 5 s on 4 vCPUs (Intel Xeon).", "Our DFT code, HSE06 single point with band energies (3 atoms, 7×7×7 k-mesh, bands at 3 k-points): 23 s on 16 vCPUs (Intel Xeon).", "Our DFT code, r²SCAN single point with band energies (3 atoms, 7×7×7 k-mesh, bands at 4 k-points): 6 s on 4 vCPUs (Intel Xeon).", "Our DFT code, r²SCAN DFPT Γ-point phonons, permittivity and Born charges with their ground state (3 atoms, 432 k-points, 1,024-point k-mesh for the density and further k-points of its own for the field's response): 32 s on 4 vCPUs (Intel Xeon).", "pydefect, finite-size charge corrections, 16 runs: 1 to 2 s each on 4 vCPUs (AMD EPYC), summing to 31 s.", "Its runs, timed or not, include those on the perfect crystal, and any on an element, but not those behind its hull of competing phases."]}}